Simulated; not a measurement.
{"formula": "Sc3In", "space_group": "P6_3/mmc", "property": "sound speeds, the Debye temperature, and rough estimates of the thermal conductivity", "method": {"name": "Christoffel's equation for sound, starting from the crystal as relaxed in LAK", "program": "VASP 6.6.1", "run_in": "LAK", "by_quantity": ["Debye temperature, longitudinal speed of sound, transverse speed of sound: LAK, from the elastic constants"], "in_general": "The elastic constants, from strained cells in the ground state's own method, give the speeds and the Debye temperature. Cahill's model gives the conductivity of a glass, and Slack's formula a rough one for the crystal, with no scattering calculated and the anharmonicity guessed from Poisson's ratio. In our test on 51 measured crystals, with r²SCAN's elastic constants, Slack's was typically off by a factor of 2.6, either way. The ground state's own program gives the stresses. Our own scripts fit the elastic constants to them, and apply the published formulas."}, "structure": {"cell": {"a": 6.488, "c": 5.289}, "sites": [["Sc", "6h", 0.8311, 0.6622, 0.25], ["In", "2c", "1/3", "2/3", 0.25]], "relaxed_in": "LAK", "starting_structure": "a measured one from the Crystallography Open Database"}, "values": {"longitudinal_sound_speed_of_a_polycrystal_in_km/s": 5.31, "shear_sound_speed_of_a_polycrystal_in_km/s": 3.14, "Debye_mean_of_the_sound_speeds_in_km/s": 3.47, "highest_sound_speed_in_any_direction_in_km/s": 5.54, "lowest_sound_speed_in_any_direction_in_km/s": 2.91, "acoustic_impedance_of_a_polycrystal_in_MRayl": 22.8, "Debye_temperature_from_the_elastic_constants_in_K": 358, "least_lattice_thermal_conductivity_at_300_K_by_Cahill's_model_in_W/(m_K)": 0.71, "lattice_thermal_conductivity_at_300_K_by_Slack's_formula_in_W/(m_K)": null}, "notes_on_the_results": {"notes": ["Sound, from the elastic constants by VASP's LAK: in a polycrystal 5.31 km/s lengthwise and 3.14 in shear, from a bulk modulus of 64.9 GPa, a shear modulus of 42.3 GPa and a density of 4.30 g/cm³. Its acoustic impedance is 22.8 MRayl.", "The three waves' speeds in km/s are 5.22, 3.25 and 2.91 along a; 5.54, 3.25 and 3.25 along c. Over all directions they range from 2.91 to 5.54.", "Debye temperature: 358 K, from a mean speed of 3.47 km/s, which is over the single crystal's directions and weights the slowest waves most.", "Cahill's model gives 0.71 W/(m K) at 300 K for the conductivity that its lattice would have as a glass, which is roughly the least that it could have.", "In LAK it is a metal, whose electrons carry and scatter heat, so Slack's estimate is left out."]}, "run_times": {"this_calculation": ["The learned potential PET-OMat, finite-difference Hessian to precondition DFT's relaxation, 5 runs (8 atoms): 10 to 11 s each on 4 vCPUs (AMD EPYC), summing to 54 s.", "VASP, LAK relaxation in a fixed cell for the elastic constants, 5 runs (8 atoms, 1,573 k-points, spin-polarised): from 15 min (2 steps) to 1.9 h (3 steps) on 32 vCPUs, summing to 4.2 h.", "Together these used 135 vCPU-hours."]}}